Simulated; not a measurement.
{"formula": "ZnSb2O4", "space_group": "P4_2/mbc", "property": "self-trapping of a carrier as a small polaron", "of": {"carrier": "electron"}, "method": {"name": "r²SCAN supercell at one k-point, searched from several distortions in PBEsol, with the carrier's self-interaction avoided by taking its energy from an orbital of the distorted, neutral cell and its forces from a run with a twentieth of it", "program": "VASP 6.6.1, with our DFT code for the permittivities", "known_error": "In 34 cases in oxides and halides, of which only three were free holes, it agreed with measurement on whether a carrier traps itself."}, "notes": ["A starting distortion around a single atom was calculated for Sb, and for no other element.", "The values leave out spin–orbit coupling.", "The remaining notes are on the crystal's structure and ground state.", "The gap in r²SCAN is typically 20 to 30% too narrow, by our tests."], "caution": "The crystal's structure or ground state is in some doubt; see the notes after the results.", "values": {"trapping_energy_eV": 0.0}, "structure": {"cell": {"a": 8.559, "c": 5.949}, "sites": [["Zn", "4d", 0, 0.5, 0.25], ["Sb", "8h", 0.1633, 0.1782, 0], ["O", "8g", 0.1806, 0.6806, 0.25], ["O", "8h", 0.138, 0.4043, 0]], "relaxed_in": "r²SCAN", "starting_structure": "a measured one from the Crystallography Open Database"}, "ground_state": {"method": "r²SCAN", "program": "our DFT code", "energy_above_hull_meV_per_atom": 0, "magnetic_order": "none"}, "notes_on_the_results": {"notes": ["The supercell has 56 atoms, and its images lie 10.4 Å apart. In that cell, at one mean-value k-point, away from Γ, VASP relaxed three starting distortions with PBEsol, in which none bound the electron, and then the likeliest of them with r²SCAN. In r²SCAN, at that k-point, the undistorted cell's lowest empty orbital is 62% on Sb and 35% on O, counting only what lies within spheres about the atoms, which would miss much of it if it is s-like.", "No self-trapped electron was found. From the likeliest starting structure it spread too far to count as localised in both functionals, even when the forces that it exerts on the atoms were artificially increased. So the trapping energy is given as 0. A large polaron, wider than the cell, isn't ruled out.", "The remaining notes are on the crystal's structure and ground state.", "Learned potentials relaxed some other structures of this formula and put them higher, and DFT didn't calculate them, so one may still be lower."]}, "run_times": {"this_property": ["Our DFT code, r²SCAN single point (28 atoms, 24 k-points): 15 s on 4 vCPUs (AMD EPYC).", "Our DFT code, r²SCAN DFPT Γ-point phonons, permittivity and Born charges with their ground state (28 atoms, 24 k-points, further k-points of its own for the field's response): 74 s on 16 vCPUs (AMD EPYC)."]}}